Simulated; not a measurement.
{"material": "amorphous Al₀.₅Ti₀.₅O₁.₅N₀.₁₇ on monolayer MoS₂", "family": "amorphous insulators on monolayer channels", "design": {"channel": "MoS2", "host": "Ti", "guest": "Al", "share": 0.5, "nitrogen": 0.1}, "what": "one periodic stack of amorphous Al₀.₅Ti₀.₅O₁.₅N₀.₁₇ and monolayer MoS₂, with two interfaces", "formula": "Al24Mo12Ti24H8N8O76S24", "method": "A stack is periodic, with one perfect trigonal prismatic sheet of 12 formula units between the two faces of a film of the insulator. The film was melted and quenched alone by the learned potential PET-MAD, with every mass set to 25 u, and four hydrogens on each face, which extra anions balance (two H₂O in an oxide). Restraints kept it within 21 Å, the anions apart, and each hydrogen on an anion near its face. That potential, with D3's dispersion, laid the sheet on the film and set the stack's height. Then r²SCAN+rVV10 relaxed its atoms for up to about eight steps at Γ, and r²SCAN at one other k-point lined up the sheet and the film's middle by the potentials at their atoms. The insulator's edges are medians over 6 cells of the glass alone, which PET-MAD quenched and r²SCAN relaxed. They are from PBE0 with 1/ε∞ of exact exchange, in one snapshot of PET-MAD's zero-point and 300 K vibrations. The sheet is cut from the 2H crystal, as r²SCAN+rVV10 relaxes that. Its edges are the free sheet's in HSE06, each moved as spin–orbit coupling moves r²SCAN's. The code is our DFT code, but for the crystal, the spin–orbit shifts and the glass's ε∞, which are VASP's.", "check_against_measurements": {"summary": "This method failed its check, against 20 barriers for holes by photoemission on MoS₂ and WS₂ of one or more layers. A change of insulator was 1.31 eV off (root mean square), where 0.5 was allowed and predicting no change gives 1.28. The values were 1.0 eV off, and the worst, one each of TiO₂ and ZnO, 2.5 eV. Three changes of channel on silica were 0.95 eV off, against 0.57. Six conduction edges by internal photoemission were from 0.4 eV too low to 1.4 eV too high. These figures are from before hydrogen was tethered to the anions in the melt. The channel's gap, which the barrier for electrons subtracts, is unchecked, as are the density, the permittivity and the bonds.", "properties": {}}, "caveats": ["The barriers rest on the dipoles of the film's faces, which the potential and the assumed amount of hydrogen set, and the standard errors leave that out. The potential feels no long-range field, and nothing keeps a film unpolarised. So a stack's barriers are for the film's middle, between faces whose own can differ by 2 eV. An insulator that is grown on a sheet may meet it quite differently, and its screening of the sheet's gap isn't included.", "A stack has a gap if r²SCAN gives it over 0.3 eV at its one k-point. The others are averaged in, and the mean is unsound if they are the majority.", "By our own rule, a cell is partly crystallised if its cations' strongest Bragg peak is over half a perfect crystal's. Glassy ones have 0.15 to 0.4 of it, and some lie between.", "The hybrid's gaps of these glasses can miss those of real films by about 2 eV either way. Silica's is 9.9 eV against a measured 8.9 (Afanas'ev and Stesmans, 2000).", "The quick quench leaves defects in some films, such as molecules of water, or silicon with under four anions."], "against_photoemission": "This very pair wasn't compared. In the check's Al₂O₃ on monolayer MoS₂, the insulator's conduction edge over the channel's valence edge is 0.31 eV above one group's measured value, and the barrier for holes is 0.61 eV below one group's measured value. In the check's Al₂O₃ on multilayer MoS₂, the barrier for holes is within 0.1 eV of the median of 2 series of measurements (whose values span 0.0 eV). In the check's TiO₂ on monolayer MoS₂, the barrier for holes is within 0.1 eV of one group's measured value. In the check's TiO₂ on multilayer MoS₂, the barrier for holes is 2.49 eV above one group's measured value. Those two groups' measurements conflict by about 2.5 eV, once the calculated change with thickness is allowed for. In the check's Al₀.₅₇Hf₀.₄₃O₁.₇₂ on multilayer MoS₂, the barrier for holes is 0.18 eV below one group's measured value. In the check's Al₀.₇₁Hf₀.₂₉O₁.₆₅ on multilayer MoS₂, the barrier for holes is 0.25 eV below one group's measured value. Nitrogen moves the valence edge, and this design may miss by another amount.", "this_stack": {"electron_barrier_ev": 0.969, "hole_barrier_ev": 1.811, "r2scan_gap_at_one_k_point_ev": 1.863}, "mean_of_all_stacks": {"electron_barrier_ev": 1.05, "hole_barrier_ev": 1.733, "percent_with_a_gap": 100.0}, "partly_crystallised": false, "strongest_bragg_peak_of_the_cations": 0.204, "closest_pair_across_without_hydrogen": {"atoms": "S–O", "angstrom": 2.89}, "hydrogens_on_no_anion": 0, "oxygens_with_two_or_more_hydrogens": 0, "quench_ps": 15.0, "structure_from_learned_potential": {"lattice_angstrom": [[11.0, 0.0, 0.0], [-5.5, 9.526, 0.0], [0.0, 0.0, 25.366]], "sites_fractional": [["Mo", 0.1567, 0.6713, 0.0555], ["S", 0.8229, 0.3375, 0.9929], ["S", 0.8219, 0.3395, 0.1141], ["Mo", 0.3227, 0.0045, 0.055], ["S", 0.9921, 0.6729, 0.994], ["S", 0.9881, 0.6706, 0.1162], ["Mo", 0.1548, 0.1708, 0.055], ["S", 0.8222, 0.8373, 0.9934], ["S", 0.8214, 0.8378, 0.1159], ["Mo", 0.322, 0.504, 0.0552], ["S", 0.9892, 0.1712, 0.9934], ["S", 0.9881, 0.1705, 0.1161], ["Mo", 0.489, 0.8378, 0.0546], ["S", 0.1557, 0.504, 0.9945], ["S", 0.1551, 0.5036, 0.1166], ["Mo", 0.487, 0.3358, 0.0549], ["S", 0.1559, 0.0047, 0.9938], ["S", 0.1558, 0.0047, 0.1164], ["Mo", 0.6541, 0.6707, 0.0545], ["S", 0.3211, 0.3372, 0.9938], ["S", 0.3217, 0.3372, 0.1164], ["Mo", 0.8221, 0.0047, 0.0544], ["S", 0.4875, 0.6706, 0.9933], ["S", 0.4889, 0.6716, 0.1161], ["Mo", 0.6549, 0.1705, 0.054], ["S", 0.3223, 0.8377, 0.9936], ["S", 0.3236, 0.8388, 0.1165], ["Mo", 0.8222, 0.5047, 0.0537], ["S", 0.4876, 0.1703, 0.9933], ["S", 0.4894, 0.1709, 0.116], ["Mo", 0.9893, 0.838, 0.055], ["S", 0.652, 0.5023, 0.9936], ["S", 0.6551, 0.504, 0.1155], ["Mo", 0.9888, 0.3369, 0.0548], ["S", 0.6553, 0.004, 0.9929], ["S", 0.6553, 0.0043, 0.1152], ["N", 0.5876, 0.1325, 0.7523], ["Al", 0.903, 0.5702, 0.7594], ["O", 0.1099, 0.359, 0.8186], ["Ti", 0.7302, 0.4292, 0.6337], ["Al", 0.7297, 0.6828, 0.5956], ["O", 0.3859, 0.6487, 0.7947], ["Ti", 0.4959, 0.9338, 0.7081], ["Ti", 0.4101, 0.795, 0.3042], ["O", 0.6749, 0.3552, 0.4068], ["O", 0.2709, 0.0422, 0.7669], ["O", 0.4357, 0.969, 0.4554], ["O", 0.0757, 0.6137, 0.5201], ["O", 0.4639, 0.0157, 0.8429], ["N", 0.7928, 0.2181, 0.2233], ["Al", 0.2402, 0.2685, 0.4008], ["Al", 0.4009, 0.6104, 0.7221], ["Al", 0.1686, 0.4462, 0.6656], ["O", 0.0961, 0.9484, 0.6559], ["Ti", 0.4755, 0.1731, 0.7945], ["N", 0.4513, 0.3171, 0.7554], ["O", 0.5731, 0.7642, 0.4683], ["O", 0.3438, 0.462, 0.6728], ["N", 0.5972, 0.6528, 0.7453], ["O", 0.2113, 0.0048, 0.4478], ["Ti", 0.4313, 0.4126, 0.6203], ["Al", 0.002, 0.2122, 0.5792], ["Al", 0.1881, 0.8543, 0.7582], ["Ti", 0.8582, 0.3817, 0.3745], ["O", 0.1004, 0.1067, 0.3739], ["O", 0.4776, 0.2227, 0.481], ["Al", 0.0609, 0.0935, 0.3039], ["N", 0.8851, 0.236, 0.737], ["Ti", 0.8301, 0.1953, 0.2922], ["O", 0.6887, 0.08, 0.4617], ["O", 0.0445, 0.2641, 0.6452], ["O", 0.7529, 0.7863, 0.5359], ["O", 0.0214, 0.851, 0.5395], ["O", 0.1622, 0.0366, 0.2736], ["O", 0.2072, 0.403, 0.3836], ["O", 0.1458, 0.2733, 0.2769], ["Ti", 0.5667, 0.7186, 0.8152], ["Al", 0.9337, 0.3075, 0.8033], ["O", 0.6205, 0.8752, 0.8587], ["O", 0.0053, 0.7532, 0.7362], ["O", 0.931, 0.0887, 0.4771], ["O", 0.4895, 0.0234, 0.6474], ["Al", 0.6914, 0.836, 0.7036], ["Ti", 0.4507, 0.1427, 0.6043], ["O", 0.8025, 0.5913, 0.4741], ["Al", 0.9465, 0.8472, 0.6928], ["O", 0.8196, 0.139, 0.5625], ["Ti", 0.5457, 0.2594, 0.352], ["O", 0.5426, 0.507, 0.4833], ["O", 0.0188, 0.063, 0.567], ["O", 0.5872, 0.8259, 0.2886], ["O", 0.2392, 0.6258, 0.2993], ["O", 0.8696, 0.8165, 0.3245], ["O", 0.7209, 0.2545, 0.6403], ["Ti", 0.6729, 0.493, 0.8589], ["O", 0.9274, 0.3387, 0.4293], ["O", 0.053, 0.3432, 0.5299], ["O", 0.2065, 0.5377, 0.7269], ["O", 0.5735, 0.3057, 0.848], ["O", 0.0416, 0.7104, 0.2634], ["O", 0.1837, 0.7484, 0.8101], ["O", 0.3536, 0.211, 0.6534], ["O", 0.741, 0.0089, 0.6647], ["O", 0.9734, 0.4873, 0.7984], ["N", 0.1375, 0.8568, 0.3634], ["O", 0.5431, 0.5981, 0.5859], ["Ti", 0.6562, 0.0343, 0.6022], ["Ti", 0.6975, 0.687, 0.4493], ["O", 0.2841, 0.0723, 0.5604], ["O", 0.6054, 0.4894, 0.6622], ["O", 0.2057, 0.5801, 0.8789], ["Al", 0.3138, 0.9391, 0.4043], ["O", 0.8992, 0.8525, 0.4446], ["Ti", 0.2166, 0.4553, 0.317], ["Ti", 0.8781, 0.2128, 0.486], ["Al", 0.3623, 0.4329, 0.5051], ["O", 0.3386, 0.5795, 0.5192], ["Ti", 0.2823, 0.1868, 0.7213], ["O", 0.3898, 0.078, 0.3523], ["O", 0.7861, 0.7745, 0.6555], ["Al", 0.5661, 0.1228, 0.49], ["N", 0.7831, 0.4504, 0.7092], ["N", 0.83, 0.5848, 0.5887], ["O", 0.4996, 0.771, 0.6844], ["O", 0.315, 0.3461, 0.5663], ["Al", 0.2985, 0.1394, 0.4942], ["O", 0.5544, 0.3296, 0.5882], ["Ti", 0.6528, 0.3988, 0.4762], ["O", 0.3195, 0.8514, 0.7216], ["O", 0.7002, 0.9189, 0.3831], ["Ti", 0.1861, 0.5866, 0.8078], ["Ti", 0.9423, 0.1327, 0.7032], ["Al", 0.1625, 0.5272, 0.5456], ["Ti", 0.6159, 0.4895, 0.7356], ["Ti", 0.5711, 0.9051, 0.4271], ["O", 0.7029, 0.2157, 0.3353], ["O", 0.2594, 0.2704, 0.47], ["Ti", 0.974, 0.7257, 0.3266], ["O", 0.6357, 0.6229, 0.3849], ["Al", 0.5262, 0.7141, 0.5383], ["O", 0.542, 0.0887, 0.5569], ["O", 0.9121, 0.5616, 0.3624], ["Al", 0.7425, 0.261, 0.7108], ["Ti", 0.6415, 0.0245, 0.8206], ["Ti", 0.9439, 0.6574, 0.5289], ["O", 0.5821, 0.5946, 0.8603], ["O", 0.4135, 0.8436, 0.3751], ["O", 0.9701, 0.3561, 0.3186], ["O", 0.59, 0.3964, 0.3066], ["O", 0.4138, 0.3255, 0.3787], ["O", 0.8795, 0.0522, 0.2975], ["O", 0.1272, 0.1978, 0.7329], ["O", 0.3577, 0.9067, 0.2731], ["O", 0.3985, 0.5111, 0.3054], ["Al", 0.747, 0.8777, 0.3221], ["Al", 0.9144, 0.9351, 0.5122], ["Al", 0.1132, 0.9827, 0.5894], ["O", 0.8814, 0.942, 0.7287], ["O", 0.7966, 0.1806, 0.8417], ["O", 0.7324, 0.3101, 0.5042], ["Al", 0.0594, 0.9437, 0.4068], ["O", 0.6288, 0.9115, 0.762], ["O", 0.567, 0.8665, 0.5732], ["Al", 0.5155, 0.485, 0.3422], ["O", 0.7576, 0.5596, 0.7948], ["O", 0.167, 0.5394, 0.6127], ["O", 0.8293, 0.5528, 0.8982], ["Al", 0.2532, 0.967, 0.3035], ["H", 0.2156, 0.2774, 0.2527], ["H", 0.7946, 0.3062, 0.2107], ["H", 0.7378, 0.1377, 0.1979], ["H", 0.1048, 0.6723, 0.2644], ["H", 0.3842, 0.9258, 0.8524], ["H", 0.9008, 0.527, 0.8933], ["H", 0.2089, 0.4982, 0.8904], ["H", 0.145, 0.3165, 0.7937]]}, "structure_after_r2scan": {"lattice_angstrom": [[11.0, 0.0, 0.0], [-5.5, 9.526, 0.0], [0.0, 0.0, 25.366]], "sites_fractional": [["Mo", 0.1333, 0.6855, 0.0569], ["S", 0.8005, 0.3518, 0.9944], ["S", 0.7993, 0.3538, 0.1165], ["Mo", 0.2998, 0.0184, 0.0562], ["S", 0.9691, 0.6875, 0.9952], ["S", 0.9658, 0.6854, 0.118], ["Mo", 0.1331, 0.1851, 0.0562], ["S", 0.8003, 0.8519, 0.9942], ["S", 0.799, 0.8517, 0.1175], ["Mo", 0.2998, 0.5186, 0.0565], ["S", 0.9668, 0.1857, 0.9944], ["S", 0.9662, 0.1842, 0.1177], ["Mo", 0.4658, 0.8513, 0.0557], ["S", 0.1323, 0.5182, 0.9956], ["S", 0.133, 0.5181, 0.1184], ["Mo", 0.4663, 0.3516, 0.0559], ["S", 0.1332, 0.0186, 0.9946], ["S", 0.1334, 0.0188, 0.1179], ["Mo", 0.6327, 0.6853, 0.0556], ["S", 0.2994, 0.3521, 0.9946], ["S", 0.3001, 0.3516, 0.1178], ["Mo", 0.7999, 0.0184, 0.0557], ["S", 0.4652, 0.6845, 0.9941], ["S", 0.4669, 0.6856, 0.1176], ["Mo", 0.6328, 0.1852, 0.0557], ["S", 0.2988, 0.8512, 0.9945], ["S", 0.3005, 0.8523, 0.118], ["Mo", 0.8004, 0.5199, 0.0554], ["S", 0.4659, 0.1847, 0.9942], ["S", 0.4668, 0.1853, 0.1176], ["Mo", 0.9667, 0.8524, 0.0564], ["S", 0.6325, 0.518, 0.9941], ["S", 0.6334, 0.5191, 0.1171], ["Mo", 0.9664, 0.3514, 0.0565], ["S", 0.6328, 0.0184, 0.994], ["S", 0.6325, 0.0178, 0.1168], ["N", 0.587, 0.1262, 0.7514], ["Al", 0.9061, 0.567, 0.7587], ["O", 0.1115, 0.3538, 0.817], ["Ti", 0.7322, 0.4291, 0.6333], ["Al", 0.735, 0.6834, 0.5949], ["O", 0.3893, 0.6442, 0.7942], ["Ti", 0.4971, 0.9273, 0.708], ["Ti", 0.4202, 0.7924, 0.3031], ["O", 0.684, 0.354, 0.4075], ["O", 0.2723, 0.0372, 0.7658], ["O", 0.4442, 0.9639, 0.4545], ["O", 0.0795, 0.6094, 0.5202], ["O", 0.4642, 0.0087, 0.8415], ["N", 0.7861, 0.2086, 0.2257], ["Al", 0.2491, 0.2658, 0.4008], ["Al", 0.4046, 0.6063, 0.7221], ["Al", 0.1737, 0.4423, 0.6652], ["O", 0.103, 0.9529, 0.6572], ["Ti", 0.4765, 0.1665, 0.7943], ["N", 0.4519, 0.3116, 0.7543], ["O", 0.5793, 0.7597, 0.4686], ["O", 0.3489, 0.4576, 0.6732], ["N", 0.601, 0.6486, 0.7453], ["O", 0.2206, 0.0005, 0.4476], ["Ti", 0.4366, 0.4088, 0.6201], ["Al", 0.0083, 0.209, 0.5786], ["Al", 0.1904, 0.8492, 0.758], ["Ti", 0.8648, 0.3789, 0.3747], ["O", 0.1109, 0.1039, 0.3736], ["O", 0.4859, 0.2176, 0.4794], ["Al", 0.0721, 0.0933, 0.3036], ["N", 0.887, 0.234, 0.7347], ["Ti", 0.8348, 0.1894, 0.2935], ["O", 0.6963, 0.0745, 0.461], ["O", 0.0479, 0.2619, 0.6445], ["O", 0.7656, 0.7834, 0.5348], ["O", 0.0342, 0.8516, 0.5407], ["O", 0.1703, 0.0329, 0.2734], ["O", 0.2164, 0.3999, 0.3821], ["O", 0.1584, 0.2723, 0.2762], ["Ti", 0.5694, 0.7118, 0.816], ["Al", 0.9355, 0.3031, 0.8017], ["O", 0.6235, 0.8692, 0.8581], ["O", 0.008, 0.7497, 0.7355], ["O", 0.9397, 0.0855, 0.477], ["O", 0.4891, 0.0117, 0.6461], ["Al", 0.695, 0.833, 0.7038], ["Ti", 0.4663, 0.1442, 0.6051], ["O", 0.8092, 0.5869, 0.4748], ["Al", 0.9511, 0.8468, 0.6929], ["O", 0.8258, 0.1355, 0.5624], ["Ti", 0.5535, 0.2538, 0.3533], ["O", 0.5493, 0.5029, 0.4841], ["O", 0.028, 0.0618, 0.567], ["O", 0.5989, 0.8295, 0.2869], ["O", 0.2492, 0.6222, 0.2981], ["O", 0.8742, 0.8095, 0.3231], ["O", 0.7073, 0.2446, 0.6401], ["Ti", 0.6754, 0.4873, 0.8582], ["O", 0.9355, 0.3347, 0.4286], ["O", 0.0575, 0.3397, 0.5294], ["O", 0.2098, 0.5338, 0.7264], ["O", 0.579, 0.3002, 0.8461], ["O", 0.0565, 0.7128, 0.2631], ["O", 0.1848, 0.7428, 0.8097], ["O", 0.3647, 0.2095, 0.6526], ["O", 0.7451, 0.0055, 0.664], ["O", 0.9753, 0.4826, 0.7971], ["N", 0.1448, 0.8522, 0.363], ["O", 0.5485, 0.5961, 0.5849], ["Ti", 0.6611, 0.0293, 0.6014], ["Ti", 0.7071, 0.6847, 0.4506], ["O", 0.2956, 0.0738, 0.5606], ["O", 0.6113, 0.4898, 0.6619], ["O", 0.2066, 0.5731, 0.8779], ["Al", 0.3212, 0.9334, 0.4037], ["O", 0.9102, 0.8496, 0.4448], ["Ti", 0.2342, 0.4552, 0.3156], ["Ti", 0.8851, 0.2088, 0.4854], ["Al", 0.3687, 0.4284, 0.5052], ["O", 0.3419, 0.5743, 0.5177], ["Ti", 0.2845, 0.1807, 0.72], ["O", 0.3968, 0.0723, 0.3522], ["O", 0.7913, 0.7738, 0.6552], ["Al", 0.5744, 0.1182, 0.489], ["N", 0.7836, 0.4453, 0.7092], ["N", 0.8361, 0.5844, 0.5888], ["O", 0.5034, 0.7662, 0.684], ["O", 0.3172, 0.3445, 0.5669], ["Al", 0.3074, 0.1345, 0.494], ["O", 0.5616, 0.3331, 0.5859], ["Ti", 0.6604, 0.3952, 0.4777], ["O", 0.3206, 0.8443, 0.7214], ["O", 0.707, 0.9125, 0.3824], ["Ti", 0.189, 0.5814, 0.8064], ["Ti", 0.9453, 0.1295, 0.7025], ["Al", 0.1668, 0.523, 0.5452], ["Ti", 0.6178, 0.4851, 0.7358], ["Ti", 0.5781, 0.8998, 0.4265], ["O", 0.7096, 0.2086, 0.3386], ["O", 0.2681, 0.2662, 0.47], ["Ti", 0.9814, 0.7225, 0.3255], ["O", 0.6461, 0.6176, 0.3865], ["Al", 0.5247, 0.7077, 0.5378], ["O", 0.5491, 0.0855, 0.556], ["O", 0.9205, 0.56, 0.3619], ["Al", 0.7405, 0.2552, 0.7103], ["Ti", 0.6428, 0.0186, 0.8199], ["Ti", 0.9512, 0.6581, 0.5292], ["O", 0.5793, 0.5842, 0.8597], ["O", 0.4204, 0.8375, 0.3743], ["O", 0.9722, 0.3515, 0.3176], ["O", 0.602, 0.3915, 0.3079], ["O", 0.4225, 0.3223, 0.3787], ["O", 0.891, 0.051, 0.2983], ["O", 0.1309, 0.1954, 0.7315], ["O", 0.3661, 0.9026, 0.2727], ["O", 0.4164, 0.514, 0.3055], ["Al", 0.7563, 0.8757, 0.3208], ["Al", 0.9262, 0.9335, 0.5122], ["Al", 0.1253, 0.985, 0.5901], ["O", 0.8838, 0.9392, 0.7291], ["O", 0.7983, 0.1745, 0.8396], ["O", 0.7409, 0.3045, 0.5037], ["Al", 0.069, 0.9402, 0.4066], ["O", 0.631, 0.9078, 0.7611], ["O", 0.5733, 0.862, 0.5722], ["Al", 0.5288, 0.4818, 0.343], ["O", 0.7621, 0.5572, 0.7948], ["O", 0.1768, 0.5372, 0.6121], ["O", 0.8289, 0.5454, 0.899], ["Al", 0.2598, 0.9611, 0.3028], ["H", 0.2238, 0.274, 0.2502], ["H", 0.7979, 0.2976, 0.2091], ["H", 0.7271, 0.1246, 0.202], ["H", 0.116, 0.6701, 0.2643], ["H", 0.386, 0.9215, 0.8542], ["H", 0.9125, 0.5413, 0.8908], ["H", 0.2133, 0.4929, 0.8893], ["H", 0.147, 0.3111, 0.7924]]}, "definitions": "The barrier for holes is the channel's valence edge less the insulator's, and that for electrons is the insulator's conduction edge less the channel's. By our own rule, the glass's valence edge passes over one filled level for every 20 anions, which in oxides usually puts it 0.2 to 0.7 eV under the highest, and with nitrogen can put it further. Its conduction edge passes over up to as many empty levels that are spread over fewer than ten atoms.", "run_times": ["r²SCAN and HSE06 on the channel in our DFT code, 2 runs (3 to 12 atoms): 8 to 30 s each on 16 vCPUs (AMD EPYC, Intel Xeon).", "melt, quench and vibrations of the glass with PET-MAD, 6 runs (112 atoms): 2,227 to 2,305 s each on 4 vCPUs (AMD EPYC).", "r²SCAN relaxation of the glass in our DFT code, 6 runs (112 atoms): 220 to 938 s each on 16 vCPUs (AMD EPYC).", "levels of the glass in our DFT code, once with HSE06 and twice with dielectric-dependent PBE0, 6 runs (112 atoms): 280 to 652 s each on 16 vCPUs (AMD EPYC).", "melt and quench of the film with PET-MAD, 16 runs (140 atoms): 2,239 to 4,542 s each on 4 vCPUs (AMD EPYC).", "relaxation of the sheet on the film with PET-MAD and D3, 16 runs (176 atoms): 409 to 1,082 s each on 4 vCPUs (AMD EPYC).", "r²SCAN+rVV10 relaxation of the stack in our DFT code, 16 runs (176 atoms): 71 to 265 s each on 16 vCPUs (AMD EPYC, Intel Xeon)."]}